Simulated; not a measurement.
{"formula": "AgGaTeS", "space_group": "Cc", "property": "surface energy and band edges", "of": {"face": "(1 1 0)", "terminations": ["S, with Ga at 0.50 Å beneath it as cut", "Ag, with Te at 0.98 Å beneath it as cut"]}, "method": {"name": "r²SCAN+rVV10 on a slab", "program": "dft"}, "notes": ["The cut breaks 7.9 Ag–S (2.53 to 2.54 Å) and 2.6 Ga–Te (2.60 Å) bonds per nm², for the two new faces together.", "The slab's two sides differ, so its energy and stress are their means, and any pair of numbers is in the order of the terminations.", "The slab is bare and stoichiometric. A learned potential (PET-OMat) chose its cut.", "The values leave out spin–orbit coupling.", "The remaining notes are on the crystal's structure and ground state.", "r²SCAN+rVV10 puts Cu's and Ag's filled d levels too high, so such a compound's gap is typically 0.6 to 1.1 eV too narrow, and can close."], "caution": "Some of these results are doubtful; see the notes after them.", "structure": {"cell": {"a": 8.519, "b": 8.545, "c": 6.87, "beta": 125.84}, "sites": [["Ag", "4a", 0, 0.152, 0], ["Ga", "4a", 0.0377, 0.3894, 0.5004], ["Te", "4a", 0.1611, 0.1314, 0.7473], ["S", "4a", 0.1377, 0.3969, 0.253]], "relaxed_in": "r²SCAN+rVV10", "starting_structure": "a calculated one, made by putting other elements into a structure from the Materials Project or the Crystallography Open Database and relaxing it with the learned potential PET-OMat", "slab": {"atoms": 32, "thickness_A": 21.5, "surface_cell": {"a": 6.03, "b": 6.87, "gamma": 114.4}}}, "values": {"mean_surface_energy_J_per_m2": null, "ionisation_energy_eV": null, "electron_affinity_eV": null}, "ground_state": {"method": "r²SCAN+rVV10", "program": "dft", "energy_above_hull_meV_per_atom": 27, "magnetic_order": "none"}, "notes_on_the_results": {"notes": ["As cut, the slab has an electric field inside, from a polar cut or from charge that passes between its sides, and it wasn't relaxed. Another termination of this face needn't have one. Such a field tilts a slab's levels, and makes its energy depend on its thickness. So its figures are unreliable, and none is given as a value."], "on_the_method": {"known_error": "None applies, since it gives no value."}}, "run_times": {"this_property": ["The learned potential PET-OMat, first guess at the structure, which DFT may not use (8 atoms): 8 s on 4 vCPUs (Intel Xeon).", "The learned potential PET-OMat, screening and relaxations of candidate slabs, 5 runs (at most 128 atoms): from 42 s (1 face) to 3.9 min (13 faces) on 16 vCPUs (Intel Xeon), summing to 7.8 min.", "r²SCAN+rVV10 relaxation in a fixed cell, 6 runs (cell with vacuum): from 28 s (24 atoms, 9 k-points, 5 steps) to 69 s (64 atoms, 3 k-points, 6 steps) on 16 vCPUs (AMD EPYC), summing to 4.5 min.", "r²SCAN+rVV10 single point, 9 runs: from 13 s (8 atoms, 54 k-points) to 72 s (24 atoms, 9 k-points, cell with vacuum) on 4 vCPUs (AMD EPYC), summing to 4.9 min.", "r²SCAN+rVV10 single point, 11 runs (cell with vacuum): from 16 s (40 atoms, 2 k-points) to 69 s (64 atoms, 8 k-points) on 16 vCPUs (AMD EPYC), summing to 6.1 min.", "r²SCAN+rVV10 single point with band energies, 3 runs (cell with vacuum): from 61 s (40 atoms, 9 k-points, bands at 20 k-points) to 3.0 min (64 atoms, 8 k-points, bands at 17 k-points) on 16 vCPUs (AMD EPYC), summing to 5.0 min.", "r²SCAN+rVV10 single point with band energies, 2 runs (8 atoms, bands at 1 k-point): 11 s (36 k-points) and 17 s (75 k-points) on 4 vCPUs (AMD EPYC).", "HSE06 single point with band energies (8 atoms, 75 k-points, bands at 4 k-points): 43 s on 16 vCPUs (AMD EPYC).", "HSE06 single point, 3 runs (cell with vacuum): from 5.3 min (24 atoms, 4 k-points) to 6.5 min (40 atoms, 2 k-points) on 16 vCPUs (AMD EPYC), summing to 17 min.", "Together these used 11 vCPU-hours.", "These runs were for 8 cuts of its faces together."]}}